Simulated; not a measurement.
{"formula": "GdPt2Si2", "space_group": "P4/nmm", "property": "optical response and colour of a metal", "method": {"name": "r²SCAN", "program": "dft", "known_error": "In our tests on 21 metals, its reflectance near 633 nm missed the measured one by 4 percentage points in the median, but by 19 to 28 in copper, TiN and AuAl₂, and in an earlier test by 38 in VN."}, "notes": ["The spectrum is that of independent particles, without local fields or spin–orbit coupling. The free electrons' damping isn't calculated, but taken as 0.1 eV. The transitions between bands are smeared by 0.1 eV, and their lifetimes, which would smooth peaks and dips, are left out.", "A reflectance is a flat surface's at normal incidence, and the colour is that of its mirror reflection in daylight. They and ε are means over polarisations. The film is free-standing and has that mean ε, and the sunlight is AM1.5G. The sphere is far smaller than the wavelength, and a value for a range is a mean over photon energy.", "These are the figures of the magnetic order that is given, and can change much with that order. The plasma energy and colour can be far off if the moments are false. r²SCAN misplaces the f levels of Gd, so the transitions from or to them are unreliable.", "The lowest plasmon is taken as the first energy at which ε₁ rises through zero with an ε₂ under 2, or under 5 if that zero is sharp. The strongest peak of energy loss can lie far higher. Over 8 eV ε₁ often grazes zero, so the plasmon can be many eV wide, and another zero could have counted. Its energy hasn't been tested against measurement.", "The remaining notes are on the crystal's structure and ground state.", "r²SCAN can choose the wrong magnetic order in a metal."], "caution": "The crystal's structure or ground state is in some doubt; see the notes after the results.", "values": {"unscreened_plasma_energy_of_free_electrons_eV": 4.27, "least_unscreened_plasma_energy_over_polarisations_eV": 3.32, "polarisation_of_plasmon_and_onset": "across c", "lowest_plasmon_eV": 18.72, "interband_onset_eV": null, "reflectance_percent": {"450 nm": 38, "550 nm": 46, "633 nm": 49, "650 nm": 50}, "permittivity_at_633_nm": {"ε1": -1.8, "ε2": 13}, "interband_ε2": {"0.5 eV": 50, "0.75 eV": 26, "1 eV": 22, "1.25 eV": 22, "1.5 eV": 16, "2 eV": 12, "3 eV": 9.3, "5 eV": 8.8}, "plasmonic_quality_−ε1/ε2_at_633_nm": 0.14, "colour_CIELAB": {"L*": 73, "a*": 1, "b*": 9, "C*": 9}, "sunlight_absorbed_by_an_opaque_piece_percent": 44, "daylight_through_a_10_nm_film_percent": 38, "width_of_hyperbolic_range_eV": 0.0, "absorption_of_a_small_sphere_in_water_um2_per_um3": {"400 to 700 nm": 21, "700 to 1350 nm": 7.7}, "mean_interband_ε2_from_800_to_2500_nm": 25}, "structure": {"origin_choice": 2, "cell": {"a": 4.199, "c": 9.826}, "sites": [["Gd", "2c", 0.25, 0.25, 0.2543], ["Pt", "2a", 0.75, 0.25, 0], ["Pt", "2c", 0.25, 0.25, 0.6232], ["Si", "2b", 0.75, 0.25, 0.5], ["Si", "2c", 0.25, 0.25, 0.8672]], "relaxed_in": "r²SCAN", "starting_structure": "a measured one from the Crystallography Open Database"}, "ground_state": {"method": "r²SCAN", "program": "dft", "energy_above_hull_meV_per_atom": 0, "magnetic_order": "antiferromagnetic", "kind_of_order_is_decided_in_this_method": false}, "notes_on_the_results": {"notes": ["The free electrons' plasma energy is 4.27 eV (4.7 across c and 3.3 along c). The plasmon is given for light polarised across c, where the crystal conducts best. That polarisation's ε₁ first rises through zero at 2.00 eV, but with an ε₂ of 11 that is too damped to count as a plasmon. The lowest zero that is sharp, or has little loss, is the plasmon at 18.72 eV.", "For light polarised across c, the ε₂ of the transitions between bands is already over 1 at 0.3 eV, the lowest energy that is looked at, so no onset is given. A clear window, in which it stays under 1 just above the plasmon, is looked for only where the plasmon lies under 5 eV.", "At 633 nm, by axis, ε is −0.35 + 11i across c and −4.8 + 16i along c. Depending on the polarisation, it reflects 45% across c and 57% along c, a contrast of 13 points by the unrounded values.", "The absorption of a small sphere of it in water has no strong, clear peak between 0.5 and 5 eV, but rises to 47 μm² per μm³ by 5 eV. The sphere's plasmon needs ε₁ near −3.5 and a small ε₂.", "From 5.40 eV to 6.40 eV, ε₁ is negative for one polarisation and positive for another, and that is the widest of several such stretches. But to count as hyperbolic it has to be larger in size than ε₂ in both, and no such range is 0.05 eV wide. Within that stretch it comes nearest at 6.04 eV, where ε is 1.3 + 6.8i across c and −1.2 + 7.3i along c.", "The remaining notes are on the crystal's structure and ground state.", "The magnetic order is undecided, since the lowest states are too close to rank with confidence."]}, "run_times": {"this_property": ["r²SCAN single point with independent-particle optics (20 atoms, 288 k-points, 190 empty bands, spin-polarised): 3.0 h on 16 vCPUs (Intel Xeon)."]}}